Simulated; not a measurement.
{"formula": "Pd6ZnAl", "space_group": "Cmmm", "property": "Bader charges", "method": {"name": "r²SCAN, with Bader's analysis of the density", "program": "our DFT code", "known_error": "In our tests on over 100 crystals, our DFT code's and VASP's mean charges of an element differed by 0.01 e in the median, and by about 0.3 e at most, in perchlorates, where our DFT code's match a calculation with all the electrons."}, "notes": ["Sites are numbered by element in the order of the structure's list, and are given only where an element's atoms differ by 0.05 e or more.", "A Bader charge is not an oxidation state: in a salt it's usually smaller, and in an alloy it also counts how the atoms share the space.", "Our own script averages the atoms' charges, and gives any maximum of the density on a bond between two like atoms of a non-metal or metalloid to those atoms.", "Electrons between the atoms, as in an electride, count as an atom's unless the density has a maximum there."], "structure": {"cell": {"a": 7.463, "b": 7.567, "c": 4.137}, "sites": [["Pd", "4e", 0.25, 0.25, 0], ["Pd", "4h", 0.3075, 0, 0.5], ["Pd", "4j", 0, 0.1949, 0.5], ["Zn", "2a", 0, 0, 0], ["Al", "2b", 0.5, 0, 0]], "relaxed_in": "r²SCAN", "starting_structure": "a calculated one from the Alexandria database"}, "values": {"mean_charges_e": {"Pd": -0.41, "Zn": 0.55, "Al": 1.92}, "charges_of_unlike_sites_e": {"Pd1": -0.45, "Pd2": -0.58, "Pd3": -0.21}, "mean_basin_volumes_Å3": {"Pd": 16.6, "Zn": 10.9, "Al": 6.3}}, "ground_state": {"method": "r²SCAN", "program": "our DFT code", "energy_above_hull_meV_per_atom": 38, "magnetic_order": "none"}, "run_times": {"this_property": ["Our DFT code, r²SCAN single point with Bader charges (8 atoms, 800 k-points): 33 s on 4 vCPUs (AMD EPYC)."]}}